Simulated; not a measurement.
{"formula": "Rb3CaGe2Cl9", "space_group": "P-3m1", "property": "relaxed structure and formation energy", "method": {"name": "r²SCAN+rVV10", "program": "dft"}, "notes": ["A learned potential took the relaxation's first steps, and DFT finished it. No distortion of lower symmetry was looked for, except any that an order of spins or orbitals brings, so the crystal may be unstable against one.", "The hull is built from a list of measured and predicted phases of these elements, in the same method. Most of those were relaxed by a learned potential and then loosely by DFT, which in a few left the potential's cell as it was.", "A label such as Rb1 counts that element's sites, in the structure's order.", "The formation energy is relative to bcc Rb, fcc Ca, diamond Ge and Cl₂ molecules.", "Our list of phases has no other structure of this formula, so none was compared.", "The gap of a halide in r²SCAN+rVV10 is typically 25 to 35% too narrow, by our tests."], "structure": {"cell": {"a": 7.425, "c": 9.098}, "sites": [["Rb", "1a", 0, 0, 0], ["Rb", "2d", "1/3", "2/3", 0.33], ["Ca", "1b", 0, 0, 0.5], ["Ge", "2d", "1/3", "2/3", 0.8378], ["Cl", "3e", 0.5, 0, 0], ["Cl", "6i", 0.1688, 0.8312, 0.6698]], "relaxed_in": "r²SCAN+rVV10", "before_relaxation": {"source": "a calculated one from the Alexandria database", "space_group": "P-3m1", "cell": {"a": 7.565, "c": 9.265}, "sites": [["Rb", "1a", 0, 0, 0], ["Rb", "2d", "1/3", "2/3", 0.3288], ["Ca", "1b", 0, 0, 0.5], ["Ge", "2d", "1/3", "2/3", 0.8367], ["Cl", "3e", 0.5, 0, 0], ["Cl", "6i", 0.1688, 0.8312, 0.6694]]}}, "values": {"formation_energy_eV_per_atom": -1.871, "energy_above_hull_meV_per_atom": 55, "cohesive_energy_eV_per_atom": 3.51, "band_gap_eV": 2.74, "gap_is_direct": true, "least_direct_gap_eV": 2.74, "density_g_per_cm3": 2.91, "volume_Å3_per_atom": 28.96, "magnetic_order": "none", "dimensions_of_bonding": 3, "is_polar": false, "nearest_neighbours_Å": {"Ge–Cl": 2.6, "Ca–Cl": 2.66, "Rb–Cl": 3.69}, "neighbours": {"Rb1": "12 Cl at 3.71 Å [RbCl₁₂ cuboctahedron]", "Rb2": "12 Cl (3 at 3.69, 6 at 3.71 and 3 at 3.75 Å) [RbCl₁₂ cuboctahedron]", "Ca": "6 Cl at 2.66 Å [CaCl₆ octahedron]", "Ge": "6 Cl (3 at 2.60 and 3 at 2.61 Å) [GeCl₆ octahedron]", "Cl1": "2 Ge at 2.60 Å (180° apart) and 4 Rb (2 at 3.69 and 2 at 3.71 Å)", "Cl2": "1 Ge at 2.61 Å, 1 Ca at 2.66 Å and 4 Rb (3 at 3.71 and 1 at 3.75 Å)"}, "lowest_mixture_of_other_formulas": [{"formula": "RbGeCl3", "space_group": "P2_1/m", "share_of_atoms": 0.667, "formation_energy_eV_per_atom": -1.565, "structure_is_from": "the Materials Project"}, {"formula": "RbCaCl3", "space_group": "Pnma", "share_of_atoms": 0.333, "formation_energy_eV_per_atom": -2.646, "structure_is_from": "Alexandria"}], "energy_above_that_mixture_meV_per_atom": 55}, "notes_on_the_results": {"notes": ["Through its 6 Cl, Ca shares corners with 6 Ge. Through its 6 Cl, Ge shares corners with 3 Ca and 3 Ge (Ge–Cl–Ge 180°). That count leaves out Rb.", "No moments survive from a start with parallel spins.", "The band gap is direct, at Γ."], "on_the_method": {"known_error": "On compounds with a large volume per atom in our tests, it missed measured formation enthalpies by 0.06 eV per atom and volumes by 1.7% on average. Its competing phases and elements may have used any of our builds. Put on one zero, their energies agreed within 0.13 meV per atom in nine of ten, but about one magnetic run in fifty ended in another state."}}, "run_times": {"relaxation_and_ground_state": ["The learned potential PET-MAD, first guess at the structure, which DFT may not use (15 atoms): 10 s on 4 vCPUs (Intel Xeon).", "r²SCAN+rVV10 single point (15 atoms, 18 k-points, spin-polarised): 20 s on 4 vCPUs (Intel Xeon).", "r²SCAN+rVV10 relaxation (15 atoms, 18 k-points, 5 steps): 19 s on 4 vCPUs (Intel Xeon).", "r²SCAN+rVV10 relaxation (15 atoms, 100 k-points, 2 steps): 9 s on 16 vCPUs (Intel Xeon).", "r²SCAN+rVV10 single point with band energies (15 atoms, 18 k-points, bands at 24 k-points): 8 s on 16 vCPUs (Intel Xeon).", "r²SCAN+rVV10 single point with band energies (15 atoms, 18 k-points, bands at 3 k-points): 14 s on 4 vCPUs (Intel Xeon).", "Together these used 8.7 vCPU-minutes."]}}